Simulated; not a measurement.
{"formula": "Ta3N5", "space_group": "Cmcm", "property": "point defect", "of": {"defect": "La on Ta's site", "site": ["Ta", "8f", 0, 0.1334, 0.56]}, "method": {"name": "r²SCAN supercell at one k-point, searched from several starting structures in PBEsol, corrected for its size, and set against HSE06's band edges, with the energies of the states that are stable or nearly so from a larger supercell of 160 atoms", "program": "VASP 6.6.1, with our DFT code for the band edges and the permittivity, and pydefect 0.10.1 for the correction", "known_error": "This sort of defect wasn't checked systematically, but donors' levels deeper than 0.1 eV were 0.4 eV from measured ones on average, and anion vacancies' 0.6 eV; formation energies were 0.5 eV off for Schottky and Frenkel pairs, nearly all in halides, and a like calculation of neutral oxygen vacancies was 0.8 eV off; those tests had no larger supercell."}, "notes": ["Where La has a partly filled d or f shell, its levels are less sure, since r²SCAN misplaces such a shell.", "The remaining notes are on the crystal's structure and ground state.", "The gap in r²SCAN is typically 20 to 30% too narrow, by our tests."], "caution": "Some of these results are doubtful; see the notes after them.", "structure": {"cell": {"a": 3.873, "b": 10.26, "c": 10.296}, "sites": [["Ta", "4c", 0, 0.1968, 0.25], ["Ta", "8f", 0, 0.1334, 0.56], ["N", "4c", 0, 0.7631, 0.25], ["N", "8f", 0, 0.047, 0.1188], ["N", "8f", 0, 0.3079, 0.0741]], "relaxed_in": "r²SCAN", "starting_structure": "a measured one from the Crystallography Open Database"}, "values": {"host_band_gap_eV": 2.24, "stable_charges": [4, 0, -2], "transition_levels": [{"charges": "+4/0", "above_valence_band_eV": 0.69, "below_conduction_band_eV": 1.55}, {"charges": "0/-2", "above_valence_band_eV": 1.33, "below_conduction_band_eV": 0.9}], "formation_energy_with_fermi_level_at_valence_band_top_eV": {"+4": 1.19, "+3": 2.35, "+2": 3.51, "0": 3.93, "-1": 5.79, "-2": 6.59}, "formation_energy_with_fermi_level_in_mid_gap_eV": 3.93, "growth_for_these_energies": {"chemical_potentials_from_elements_at_0_K_eV": {"La": -2.85, "Ta": -1.7}, "in_equilibrium_with": ["solid TaN from the Materials Project", "solid La₃Ta₂N₆ from the Materials Project"]}, "capture_of_a_carrier": {"charge_before": 3, "captures": "hole", "zero_phonon_line_eV": 1.16, "relaxation_energy_eV": 0.96, "mean_phonon_energy_meV": 85, "huang_rhys_factor": null, "classical_barrier_to_nonradiative_capture_eV": 0.01, "emission_peak_if_radiative_eV": null, "emission_width_at_300_K_eV": null}}, "ground_state": {"method": "r²SCAN", "program": "our DFT code", "energy_above_hull_meV_per_atom": 0, "magnetic_order": "none"}, "notes_on_the_results": {"notes": ["Charges from +4 to −2 were calculated, in a supercell of 80 atoms whose images lie 10.3 Å apart. There, at one mean-value k-point, away from Γ, VASP relaxed 80 defect structures with PBEsol, and then, with r²SCAN, the best at each charge that the defect held. A relaxation stops, often at its first step in the second functional, once it is predicted to gain under 4 meV more in the first or 8 meV in the second, and that gain is counted. One that runs out of steps may have up to 50 meV left. The size correction (after Kumagai and Oba) uses a static permittivity of 33 to 56 by axis. Each of two sites of Ta had its own search through the charges. The numbers here are for the site Ta2, on which the defect costs least in r²SCAN, to within 0.05 eV, at a charge of 0.", "Aligned by the mean electrostatic potential, HSE06's valence-band top lies 0.43 eV below r²SCAN's, and its conduction-band bottom 0.22 eV above r²SCAN's, whose gap is 1.58 eV with the supercell's settings. These values leave out spin–orbit coupling, which hardly changes the ground state's gap. Unless it is said below, a deep level stays put while those edges move, so its depth changes by that edge's shift.", "With r²SCAN, VASP also relaxed the states that are stable or nearly so in a larger supercell, of 160 atoms whose images lie 12.9 Å apart, and corrected them likewise. That changed their energies by +0.25 eV at +4, +0.24 eV at +3, +0.18 eV at +2, +0.02 eV at +1, +0.02 eV at 0, +0.03 eV at −1 and +0.03 eV at −2. The results include those changes, while the structures, the relaxation that follows a capture and any other state's energy are the first cell's. Counting from the valence-band top, the first cell alone gave (+4/0) at 0.74 eV; (0/−2) at 1.33 eV.", "The level (+4/0) takes more than one electron at once (negative U), and there the charge +3 lies 0.48 eV higher, +2 lies 0.95 eV higher and +1 lies 0.72 eV higher. The level (0/−2) takes more than one electron at once (negative U), and there the charge −1 lies 0.53 eV higher.", "At a charge of −2, it has 6 N at 2.18 to 2.59 Å, where Ta had 6 N at 1.95 to 2.26 Å, and lies 0.3 Å off the site. At a charge of 0, it has 6 N at 2.33 to 2.82 Å, where Ta had 6 N at 1.95 to 2.26 Å, and lies 0.5 Å off the site, and one N atom has moved 1.0 Å away from the defect's site, and two N have formed a bond of 1.51 Å. At a charge of +4, it has 4 N at 2.17 to 2.62 Å, where Ta had 6 N at 1.95 to 2.26 Å (of which 3 N are now 2.75 to 3.79 Å away), and lies 1.7 Å off the site, and 2 N atoms have moved 1.4 to 1.5 Å off their sites, and two N have formed a bond of 1.12 Å.", "By these energies the crystal can't form from N₂ at 1000 K and 1 bar (−1.03 eV for N), so the growth that needs the least of that gas is taken, whether or not it is the best.", "At a charge of +3 the defect can capture a hole from the valence-band top, which frees 1.16 eV. The atoms then move, by 9.7 amu^½ Å in mass-weighted distance, and give 0.96 eV to phonons, so the emission peaks at 0.20 eV. Of that relaxation, 0.15 eV is the correction for the cell's size, mostly for the ions' polarisation beyond it. The motion and its forces are only those within the cell. By the forces that set off that motion, the phonons' mean energy is 85 meV, and so the Huang–Rhys factor is 11. That makes the band 0.67 eV wide at half its height in the cold, and 0.70 eV at 300 K. The two states' parabolas cross 0.01 eV up, which is the classical barrier to capture without light. Any error in HSE06's gap passes into these energies. This capture is at the level (+4/+3), 1.16 eV above the valence-band top and 1.07 eV below the conduction-band bottom. That isn't among the levels above, since the state at a charge of +3 misses being stable by 0.48 eV where it comes nearest. In that state, with one unpaired electron and 63% of the atoms' spin on two N, it has 5 N at 2.19 to 2.62 Å, where Ta had 6 N at 1.95 to 2.26 Å (of which 1 N is now 2.98 Å away), and lies 1.0 Å off the site, and 2 N atoms have moved 1.4 to 1.8 Å off their sites, and two N have formed a bond of 1.19 Å. Stiff modes rule the phonons' mean energy, and far softer ones the atoms' motion, so that Huang–Rhys factor can't be trusted. By these energies so much of what the capture frees goes to phonons that it would hardly give light, so its peak and width are only for information. In our tests in GaN, this method's emission peaks were 0.15 to 0.9 eV too low.", "The levels on the other site are only for information, and are from r²SCAN's energies in the first supercell, counted from HSE06's valence-band top. On Ta1 it costs 0.14 eV less in mid-gap, and has (+2/+1) at 0.97 eV; (+1/−2) at 1.27 eV.", "These numbers aren't settled, and are only for information. With the Fermi level at the valence-band top, the formation energy came out at 3.96 eV at a charge of +1.", "This La has no valence electron left to give once the defect's charge is −2, so at 0 and +4 the further holes are on the host's atoms. Only the nearest neighbours are listed, so longer bonds may be left out. An element's sites are numbered in the order in which the structure lists them.", "The functionals r²SCAN, HSE06 and DD-RSH-CAM agree that this defect can turn positive (a donor level) or negative (an acceptor level), and that it is stable at a charge of +4, 0 and −2. A level counts here however deep it is, and needn't dope the crystal. Of the levels that can be compared, (0/−2) differs most: r²SCAN, HSE06 and DD-RSH-CAM put it 59%, 64% and 64% of the way up their gaps, and differ by 5% of the gap. These results aren't independent: each hybrid starts from r²SCAN's structures and spins and tries no other charge, and r²SCAN takes HSE06's band edges.", "Across a series of dopants on Ta's site in this crystal, r²SCAN and HSE06 agree on the trend of the levels that both give as values. Among 7 dopants, 10 pairs of those levels have the same charges and lie at least 5% of the gap apart in some functional, and both put 10 of these pairs in the same order. That leaves out any level that one of them doesn't settle, on which they may agree less. On whether a dopant can turn positive, negative, both or neither anywhere in the gap, they agree for 10 of the 10 whose stable charges both give. DD-RSH-CAM has too few of those levels to be compared."]}, "run_times": {"this_property": ["Our DFT code, r²SCAN single point (16 atoms, 48 k-points): 7 s on 4 vCPUs (AMD EPYC).", "Our DFT code, HSE06 single point with band energies (16 atoms, 81 k-points, bands at 10 k-points): 2.4 min on 16 vCPUs (AMD EPYC).", "Our DFT code, r²SCAN single point with band energies (16 atoms, 96 k-points, bands at 4 k-points): 10 s on 4 vCPUs (AMD EPYC).", "Our DFT code, r²SCAN DFPT Γ-point phonons, permittivity and Born charges with their ground state (16 atoms, 80 k-points, further k-points of its own for the field's response): 58 s on 16 vCPUs (Intel Xeon).", "pydefect, finite-size charge corrections, 84 runs: 1 to 6 s each on 4 vCPUs, summing to 3.2 min.", "Its runs, timed or not, include those on the perfect crystal, and any on an element, but not those behind its hull of competing phases."]}}